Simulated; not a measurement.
{"formula": "CdO", "space_group": "Fm-3m", "property": "phonon spectrum", "method": {"name": "harmonic phonons by finite displacements in r²SCAN", "program": "The DFT code for the forces and phonopy 4.13 for the interpolation, with our own scripts for the force constants and sums", "known_error": "In our tests on crystals that r²SCAN makes metals without moments, the entropy at 298 K was typically 2% from the measured one and at worst 13% too low (13 crystals), the highest optical frequency at Γ, without any longitudinal shift, typically 4% and at worst 14% (14), and the zone's boundary wasn't tested."}, "notes": ["The force constants are from frozen waves at 8 distinct wavevectors, on a superlattice that is at least 13 Å across.", "The electrons are smeared by 0.15 eV, which weakens any anomaly that comes from the Fermi surface.", "The sums over the modes are given whether or not the crystal survives to each temperature, and leave out anharmonicity, thermal expansion and the electrons' part.", "The k-points can move a metal's low modes far: in our tests a denser mesh raised one by half in one metal, and made a large imaginary one real in another.", "An instability that the Fermi surface causes between the calculated wavevectors could be missed, as could a weak one to a uniform strain.", "The Debye temperature is that of a Debye spectrum with the same mean frequency, and can lie far from the usual one, which rests on the sound waves.", "The dispersion's lines are in the reciprocal axes of the conventional cell, and run from Γ up to the wave that doubles the primitive cell. A point with * is interpolated, which is least sure for the lowest branches, and can make a real mode imaginary.", "The remaining notes are on the crystal's structure and ground state.", "The gap of an oxide of Zn, Cd, In or tetravalent Sn in r²SCAN is often half the real one."], "caution": "Some of these results are doubtful; see the notes after them.", "structure": {"cell": {"a": 4.706}, "sites": [["Cd", "4a", 0, 0, 0], ["O", "4b", 0.5, 0.5, 0.5]], "relaxed_in": "r²SCAN", "starting_structure": "a measured one from the Crystallography Open Database"}, "values": {"has_imaginary_modes": false, "highest_frequency_cm-1": 478, "optical_frequencies_at_gamma_cm-1": [264, 264, 264], "frequencies_at_zone_boundary_cm-1": {"X": [99, 99, 156, 326, 326, 396], "L": [108, 108, 208, 220, 220, 453]}, "dispersion_cm-1": {"(ζ, 0, 0)": {"ζ = 0": [0, 0, 0, 264, 264, 264], "ζ = 1/4*": [44, 44, 87, 280, 280, 349], "ζ = 1/2": [74, 74, 150, 298, 298, 421], "ζ = 3/4*": [93, 93, 168, 315, 315, 411], "ζ = 1": [99, 99, 156, 326, 326, 396]}, "(ζ, ζ, 0)": {"ζ = 0": [0, 0, 0, 264, 264, 264], "ζ = 1/4*": [56, 66, 120, 239, 295, 417], "ζ = 1/2": [108, 111, 175, 224, 336, 428], "ζ = 3/4*": [106, 141, 146, 297, 375, 377], "ζ = 1": [99, 99, 156, 326, 326, 396]}, "(ζ, ζ, ζ)": {"ζ = 0": [0, 0, 0, 264, 264, 264], "ζ = 1/8*": [37, 37, 80, 261, 261, 357], "ζ = 1/4": [72, 72, 144, 248, 248, 462], "ζ = 3/8*": [99, 99, 188, 228, 228, 473], "ζ = 1/2": [108, 108, 208, 220, 220, 453]}}, "density_of_states": {"bin_width_cm-1": 25, "percent_of_modes": [0, 1, 3, 8, 19, 5, 9, 4, 1, 5, 6, 7, 7, 5, 2, 3, 5, 5, 2, 0]}, "mean_frequency_cm-1": 228, "mean_frequency_by_element_cm-1": {"Cd": 131, "O": 326}, "debye_temperature_of_the_mean_frequency_K": 438, "widest_gap_cm-1": 10, "branch_groups": [{"branches": 3, "range_cm-1": [0, 208], "kinetic_energy_percent": {"Cd": 96}}, {"branches": 3, "range_cm-1": [218, 478], "kinetic_energy_percent": {"O": 96}}], "zero_point_energy_meV_per_atom": 42.5, "vibrational_free_energy_meV_per_atom": {"50 K": 42, "100 K": 39, "200 K": 25, "298 K": 0, "600 K": -115, "1000 K": -326}, "vibrational_entropy_J_per_K_mol_atoms": {"50 K": 2.3, "100 K": 8.3, "200 K": 19.5, "298 K": 27.9, "600 K": 44.2, "1000 K": 56.7}, "isochoric_heat_capacity_J_per_K_mol_atoms": {"50 K": 5.3, "100 K": 12.3, "200 K": 19.5, "298 K": 22.1, "600 K": 24.2, "1000 K": 24.7}, "isochoric_specific_heat_at_298_K_J_per_g_K": 0.345, "mean_on_site_force_constant_N_per_m": {"Cd": 131, "O": 106}, "rms_displacement_along_one_axis_at_298_K_Å": {"Cd": 0.077, "O": 0.088}, "rms_displacement_along_one_axis_at_0_K_Å": {"Cd": 0.036, "O": 0.06}}, "measured": ["The measured heat capacity is 21.85 J/(K·mol of atoms), at 300 K (quoted by Nath et al., arXiv:1603.06924, 2016).", "The measured standard entropy is 27.4 J/(K·mol of atoms), at 298 K (quoted by the CRC Handbook of Chemistry and Physics, 2000).", "The measured highest infrared-active phonon that isn't an LO mode is 262 cm⁻¹, by infrared spectroscopy (quoted by Das et al., Scientific Reports, 2017).", "A measured heat capacity is at constant pressure, and so tends to lie above one at constant volume. It also includes any share of the spins and of the conduction electrons.", "A measured entropy includes any share of the spins and of the conduction electrons, and what expansion adds, which a value at a fixed volume leaves out.", "A measured frequency includes anharmonicity, which a harmonic one leaves out, and a mode that the measurement doesn't see can lie higher.", "Measured: Debye temperature 255 K (NaCl structure, diffraction, neutral-atom scattering factors, X-ray Debye-Waller factors).", "Measured: Debye temperature 450 K.", "Measured: Debye temperature 415 K (cubic).", "Measured: heat capacity 43.639 J/(mol K) (NaCl type, 298.15 K).", "Measured: heat capacity 43.43 J/(mol K).", "Measured: heat capacity 43.4 J/(mol K) (rock-salt).", "Measured: highest zone-centre phonon 262 cm⁻¹ (rocksalt, infrared measurements).", "Measured: standard entropy 55 J/(mol K) (cubic).", "Measured: standard entropy 54.8 J/(mol K) (fcc, 298 K).", "Measured: standard entropy 54.8 J/(mol K) (298.15 K, evaluated compilation)."], "ground_state": {"method": "r²SCAN", "program": "dft", "energy_above_hull_meV_per_atom": 0, "magnetic_order": "none"}, "notes_on_the_results": {"notes": ["The zone's boundary is listed only where a wave doubles the cell. The softest mode there has 94% of its kinetic energy on Cd, and moves the atoms mostly across the wavevector. Cd moves furthest.", "It's calculated as a metal, without LO–TO splitting, so if the real crystal has a gap, the top of each band of modes may be too low.", "The remaining notes are on the crystal's structure and ground state.", "Learned potentials relaxed some other structures of this formula and put them higher, and DFT didn't calculate them, so one may still be lower."]}, "run_times": {"this_property": ["r²SCAN single point (2 atoms, 20×20×20 k-mesh): 3 s on 4 vCPUs (Intel Xeon).", "r²SCAN single point, 11 runs: from 12 s (4 atoms, 4,000 k-points) to 1.9 min (8 atoms, 2,000 k-points) on 16 vCPUs (Intel Xeon), summing to 8.2 min.", "phonopy, phonon spectrum and thermal properties from given force constants (2 atoms): 2 s on 4 vCPUs (AMD EPYC).", "phonopy, phonon density of states from given force constants (2 atoms): 2 s on 4 vCPUs (AMD EPYC).", "phonopy, phonon dispersion from given force constants (2 atoms): 2 s on 4 vCPUs (AMD EPYC).", "Together these used 2.2 vCPU-hours."]}}